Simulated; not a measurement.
{"step": "SiHCl3* → SiHCl2* + Cl*", "covered_by": "O*, 15 in the cell, or 12.1 a nm²", "face": "tetragonal MoSi₂(112)", "about": "Part of a network of reactions for the thermal atomic layer deposition of MoSi2 on itself. The slab was cut from the crystal at rev-vdW-DF2's lattice (a = 3.215, c = 7.867 Å), and is 8.3 Å thick, with its lowest 57% of atoms held and Si outermost. In rev-vdW-DF2 it had the lowest surface energy of 19 endings of 9 low-index faces that aren't polar, each in its smallest cell, at chemical potentials midway between those of the film's equilibria with its two neighbouring solids. In rev-vdW-DF2's tests of this slab with Cl, CO and an adatom, a finer k-mesh than the energies' moved an energy of adsorption by up to 0.02 eV (1.8%), a wider cell (where the site was the same) by 0.03 eV (2.3%), and more held layers by 0.09 eV (7.4%), where the percentages are of those energies' mean size. Its outer atoms shift off their symmetric places, in patterns that lie within 0.02 eV a cell of one another. The film is taken to be this form of the crystal, though it may grow in another, or be amorphous.", "method": "Plane-wave PAW DFT in our DFT code. rev-vdW-DF2 made the structures and vibrations, from starts that learned potentials proposed, and r²SCAN+rVV10, optB88-vdW and RPBE are single points on those structures. optB88-vdW is close kin to rev-vdW-DF2, so their agreement shows little. RPBE has no dispersion, so it binds large fragments too weakly, to the slab and to each other. A star marks what is adsorbed. Energies are electronic, with no zero-point energy unless they say so. PET-MAD ran with D3 dispersion. The slab is Mo24Si60, with its lowest 48 atoms held, in a cell of 1.24 nm² by 25 Å, with a dipole correction. Its k-mesh is 2×2 shifted for structures and 3×3 for energies, which are extrapolated from a Gaussian smearing of 0.2 eV. Each energy had a search for lower electronic states. rev-vdW-DF2's also tested for a magnet, and the other methods have spin only where it found one. In a bond or a structure the slab's atoms are marked (s) and the layer's (l), and z is from the slab's highest atom under the layer alone. Atoms count as bonded within 1.22 times the sum of their covalent radii plus 0.1 Å, and hollows of different stacking aren't told apart. Wavenumbers are with the slab held still, so by the reduced mass the stretch of a bond to one of its atoms is too low, by up to about half where that atom is much the lighter. The layer is held still too, so the stretch of a heavy atom's bond to one of its light atoms can be several times too low. The layer's copies are spectators, and whatever the equation names is added to them. Every structure has that same count, which stay whole on the slab but are arranged anew, and its energy is taken against the layer alone, as its own search arranged it, which needn't be the lowest way. What is added can squeeze the spectators into the rest of a small cell, which can cost more than on a wide face at this coverage. Only a metal atom that is added, bare or in a complex, may bond to spectators, and not if one of its ligands is their like. Any other bond to one counts as another species, and so as another step. Whether such a layer would form, or last at a process's temperature, isn't tested here. Each reactant and product is at its lowest found, in a cell of its own with the whole layer. But SiHCl3* was sought by landing the free molecule, so a lower form may lie behind a barrier. A path may pass through such a form, and the values still count from the given one.", "the_layer_alone_in_rev-vdW-DF2": {"copies_by_their_bonds": {"O to 2 Si": 9, "O to 1 Mo and 2 Si": 6}, "it_rebuilds_the_face": "It moves atoms of the slab by up to about 1.5 Å."}, "search": "The learned potential PET-MAD began 18 scans and 40 guesses with the bonds half made, tried tops in 112 further arrangements of the spectators, and refined the lowest. DFT tried 2 of its lowest paths, and a lower one may exist. Moves between sites, of the spectators too, are taken to be faster than the step.", "known_errors": ["Against 15 barriers of small molecules on Ru, Rh, Ir and NiAl, derived from measurements (three are those of functionals that match molecular beams, one of them RPBE), the mean absolute error was 0.41 eV (46% of the mean size) in rev-vdW-DF2, 0.50 (55%) in r²SCAN+rVV10, 0.35 (39%) in optB88-vdW and 0.16 (18%) in RPBE. On average rev-vdW-DF2 put the 7 from the gas 0.56 eV (77%) too low, the 5 splittings on the surface 0.29 eV (31%) too low and the 3 recombinations 0.28 eV (22%) too high. In rev-vdW-DF2, 29 differences between them of over 0.2 eV (0.87 on average) were 58% off, and 86% had the right sign. So rev-vdW-DF2 missed our pass mark (0.2 eV and 25%, with differences under 50% off and 85% right in sign). RPBE met it. Trends between faces are barely tested. No measured case had a halogen, a precursor or a large ligand, or was on Mo or a silicide.", "That check is of clean faces. Among spectators only two values were checked, water's binding among O on Ru and CO's barrier to burning among O on Rh (with 0.44 of a layer, against the measured 0.5), and the mean absolute error was 0.18 eV (20% of the mean size) in rev-vdW-DF2, 0.33 (37%) in r²SCAN+rVV10, 0.18 (21%) in optB88-vdW and 0.27 (30%) in RPBE. These are too few for a pass.", "A lower arrangement may exist. A fragment that is no step's reactant has seldom had such a start.", "Of 161 random states and tops on covered faces, a search twice as long from another seed found one lower by over 0.1 eV for 29 (18%), by 1.12 eV at most, and only a higher one for 25. It found one for 1 of the 2 that had none.", "In 14 random cases with no spin in the narrower cells, VASP's r²SCAN+rVV10 gave the saddles' heights over their two ends within 0.008 eV of this program's on average (1.0% of their mean size), and 0.04 eV at worst."], "outcome": "The top is a saddle that was converged on DFT's forces, with a negative curvature along its mode. DFT relaxations from its two sides gave the structures before and after it. Those could stop at 0.05 eV/Å, so either may be a shelf and no true minimum.", "top_above_the_reactants_eV": {"covered": {"rev-vdW-DF2": 1.29, "r²SCAN+rVV10": 1.39, "optB88-vdW": 1.23, "RPBE": 1.51, "range": "0.28 eV, 21% of their mean size (0.16 eV without RPBE)"}, "clean": {"rev-vdW-DF2": 0.56, "r²SCAN+rVV10": 0.69, "optB88-vdW": 0.65, "RPBE": 0.81}}, "top_above_the_free_molecule_eV": {"covered": {"rev-vdW-DF2": 0.77, "r²SCAN+rVV10": 0.83, "optB88-vdW": 0.57, "RPBE": 1.77, "range": "1.20 eV, 122% of their mean size (0.26 eV without RPBE)", "signs": "agree"}, "clean": {"rev-vdW-DF2": 0.17, "r²SCAN+rVV10": 0.28, "optB88-vdW": 0.15, "RPBE": 1.04}}, "top_above_the_products_eV": {"covered": {"rev-vdW-DF2": 1.4, "r²SCAN+rVV10": 1.45, "optB88-vdW": 1.45, "RPBE": 1.22, "range": "0.23 eV, 17% of their mean size (0.05 eV without RPBE)"}, "clean": {"rev-vdW-DF2": 1.86, "r²SCAN+rVV10": 2.09, "optB88-vdW": 1.94, "RPBE": 2.06}}, "reaction_energy_eV": {"covered": {"rev-vdW-DF2": -0.11, "r²SCAN+rVV10": -0.06, "optB88-vdW": -0.21, "RPBE": 0.29, "range": "0.50 eV, 299% of their mean size (0.15 eV without RPBE)", "signs": "differ, but only by RPBE's"}, "clean": {"rev-vdW-DF2": -1.3, "r²SCAN+rVV10": -1.4, "optB88-vdW": -1.29, "RPBE": -1.25}}, "rise_of_the_top_from_the_clean_face_eV": {"rev-vdW-DF2": 0.6, "r²SCAN+rVV10": 0.55, "optB88-vdW": 0.42, "RPBE": 0.74, "range": "0.32 eV, 55% of their mean size (0.18 eV without RPBE)", "signs": "agree"}, "rates": {"about": "By transition-state theory, at kT/h over the highest in free energy of the top and the two sides, with no tunnelling, diffusion or count of equivalent paths. Where two fragments meet, a constant is per site, and is to be multiplied by both coverages. The adsorbate's atoms vibrate harmonically on a rigid slab, with imaginary modes and those under 50 cm⁻¹ raised to that, which understates the entropy of what is loosely bound. They leave out the layer's own vibrations and the entropy of its arrangements.", "°C": [200, 300, 400], "forward": {"rev-vdW-DF2_zero_point_change_to_the_top_eV": -0.06, "rev-vdW-DF2_prefactor_over_the_top_at_300_°C_per_s": "2.2e+12", "log10_rate_constant_per_s": {"rev-vdW-DF2": [-0.7, 1.6, 3.2], "r²SCAN+rVV10": [-1.8, 0.7, 2.5], "optB88-vdW": [-0.2, 2.0, 3.6], "RPBE": [-3.1, -0.3, 1.6], "range": [2.9, 2.3, 2.0], "range_without_RPBE": [1.6, 1.3, 1.1]}}, "backward": {"rev-vdW-DF2_zero_point_change_to_the_top_eV": -0.05, "rev-vdW-DF2_prefactor_over_the_top_at_300_°C_per_s": "1.2e+13", "log10_rate_constant_per_s": {"rev-vdW-DF2": [-1.3, 1.2, 3.0], "r²SCAN+rVV10": [-1.9, 0.8, 2.6], "optB88-vdW": [-1.8, 0.8, 2.6], "RPBE": [0.6, 2.8, 4.3], "range": [2.5, 2.0, 1.7], "range_without_RPBE": [0.6, 0.4, 0.4]}}, "from_the_gas": {"about": "Of an ideal gas that is trapped at every collision, and then either leaves or takes this step, on 15 sites a nm². It assumes a free way to where the path begins, which may be a ready hole in the layer, so the real chance may be orders of magnitude lower.", "collisions_per_site_and_s_at_10_Pa": [6900.0, 6300.0, 5800.0], "log10_chance_per_collision_if_the_way_in_is_free": {"rev-vdW-DF2": [-12.1, -10.6, -9.5], "r²SCAN+rVV10": [-12.8, -11.2, -10.0], "optB88-vdW": [-10.1, -8.9, -8.0], "RPBE": [-22.9, -19.4, -17.0], "range": [12.8, 10.5, 9.0], "range_without_RPBE": [2.7, 2.3, 2.0]}}}, "in_rev-vdW-DF2": {"apart": {"SiHCl3*": "Cl to 1 Si", "Cl*": "Cl to 1 Si", "SiHCl2*": "Si to 1 Si; Cl to 1 Si"}, "along_the_path": {"before": {"eV_against_the_top_on_the_structures_mesh": -1.21, "parting_Si2–Cl4_Å": 2.07, "bonded": "no bond to the slab"}, "top": {"eV_against_the_top_on_the_structures_mesh": 0.0, "parting_Si2–Cl4_Å": 2.73, "bonded": "H to 1 Si; Cl to 1 Si"}, "after": {"eV_against_the_top_on_the_structures_mesh": -0.04, "parting_Si2–Cl4_Å": 3.07, "bonded": "H to 1 Si; Cl to 1 Si"}}, "at_the_top": {"bonds_to_the_slab_Å": {"H3–Si(s)": [1.85], "Cl4–Si(s)": [2.19]}, "own_bonds_Å": {"Cl1–Si2": 2.05, "Si2–H3": 1.57, "Si2–Cl5": 2.05}, "bader_charge_e": -0.5, "bader_charges_e": {"Cl1": -0.69, "Si2": 2.13, "H3": -0.61, "Cl4": -0.67, "Cl5": -0.67}, "work_function_eV": {"the_layer_alone": 5.82, "with_it": 5.58}, "moment_of_the_cell_μB": 0.72, "wavenumbers_cm-1": "58i 33 53 66 79 87 117 172 219 238 471 556 741 861 1581", "to_the_nearest_spectators_Å": ["H3–O(l) 2.53", "Cl4–O(l) 2.97", "Cl4–O(l) 3.00"], "structure_Å": "Cl1 0.00 0.00 3.26; Si2 -0.47 -1.90 2.67; H3 -0.08 -2.04 1.16; Cl4 -3.01 -1.30 1.89; Cl5 0.63 -3.26 3.75; Si(s) 0.89 -1.48 -0.31; Si(s) -3.24 -1.66 -0.26; O(l) 0.00 -0.04 -0.39; O(l) -5.00 -1.50 -0.31; O(l) -3.36 -3.39 -0.24"}}, "notes": ["SiHCl3* is bound differently on the clean face (no bond to the slab), so the two faces' values are of unlike states.", "In RPBE the reactant lies above the free molecule at this structure, so barriers and rates from that state mean little there."], "doubts": ["Some of these results are doubtful; see the notes after them."], "notes_on_the_results": {"doubts": ["SiHCl3*, with the layer, moves an atom of the slab by about 1.45 Å, so it doesn't simply lie on the face as that was cut.", "Cl*, with the layer, moves an atom of the slab by about 1.47 Å, so it doesn't simply lie on the face as that was cut.", "SiHCl2*, with the layer, moves an atom of the slab by about 1.46 Å, so it doesn't simply lie on the face as that was cut.", "In rev-vdW-DF2 1 of 5 starts of SiHCl2* on the clean face didn't stay as they were. The lowest of those became SiHCl* + Cl*, 0.03 eV below the given state, which may be short-lived.", "The top, with the layer, moves an atom of the slab by about 1.46 Å, so it doesn't simply lie on the face as that was cut.", "In rev-vdW-DF2 the minimum just after the top is shallow, and lies about 1.35 eV above the products' own states. The way on from there wasn't followed, so the barrier may be too low."]}, "run_times": ["a search for a fragment's layers with the learned potential PET-MAD (105 atoms): 2,355 s on 16 vCPUs (AMD EPYC).", "anneals by molecular dynamics, and relaxations with a learned potential, and not DFT (99 atoms): 109 s on one shared H100.", "relaxations with a learned potential, and not DFT (99 atoms): 1 s on one shared H100.", "rev-vdW-DF2 relaxation of a slab in our DFT code, 5 runs (99 atoms): 56 to 131 s each on 16 vCPUs (AMD EPYC, Intel Xeon).", "rev-vdW-DF2 single point on a slab in our DFT code, with a search for lower electronic states, 3 runs (99 to 104 atoms): 24 to 1,694 s each on 16 vCPUs (AMD EPYC, Intel Xeon).", "a search for a fragment's poses with the learned potential PET-MAD (89 atoms): 430 s on 16 vCPUs (AMD EPYC).", "a search for a step's saddles with the learned potential PET-MAD, 2 runs (89 to 104 atoms): 1,259 to 3,604 s each on 16 vCPUs (AMD EPYC, Intel Xeon).", "a search for a fragment's poses among spectators with the learned potential PET-MAD (104 atoms): 428 s on 16 vCPUs (AMD EPYC).", "rev-vdW-DF2 search for a saddle and its ends in our DFT code, with the learned potential PET-MAD choosing the steps, 2 runs (104 atoms): 1,116 to 2,497 s each on 16 vCPUs (AMD EPYC, Intel Xeon).", "r²SCAN+rVV10 single point on a slab in our DFT code, with a search for lower electronic states (99 atoms): 122 s on 16 vCPUs (AMD EPYC).", "optB88-vdW single point on a slab in our DFT code, with a search for lower electronic states (99 atoms): 39 s on 16 vCPUs (AMD EPYC).", "RPBE single point on a slab in our DFT code, with a search for lower electronic states (99 atoms): 28 s on 16 vCPUs (AMD EPYC).", "r²SCAN+rVV10 single point on a slab in our DFT code, with a search for lower electronic states, 2 runs (104 atoms): 243 to 745 s each on 32 vCPUs (AMD EPYC, Intel Xeon).", "optB88-vdW single point on a slab in our DFT code, with a search for lower electronic states, 2 runs (104 atoms): 234 to 266 s each on 32 vCPUs (Intel Xeon).", "RPBE single point on a slab in our DFT code, with a search for lower electronic states, 2 runs (104 atoms): 188 to 214 s each on 32 vCPUs (AMD EPYC, Intel Xeon).", "rev-vdW-DF2 force constants of an adsorbate by finite differences in our DFT code, 2 runs (104 atoms): 745 to 1,666 s each on 16 vCPUs (Intel Xeon).", "rev-vdW-DF2 single point on a slab in our DFT code, with a search for lower electronic states (104 atoms): 507 s on 32 vCPUs (Intel Xeon)."]}